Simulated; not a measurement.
{"formula": "CdCr2S4", "space_group": "Fd-3m", "property": "sound speeds, the Debye temperature, and rough estimates of the thermal conductivity", "method": {"name": "Christoffel's equation for sound, starting from the crystal as relaxed in optB86b-vdW", "program": "VASP 6.6.1", "run_in": "optB86b-vdW", "by_quantity": ["Debye temperature, longitudinal speed of sound, transverse speed of sound: optB86b-vdW, from the elastic constants"], "in_general": "The elastic constants, from strained cells in the ground state's own method, give the speeds and the Debye temperature. Cahill's model gives the conductivity of a glass, and Slack's formula a rough one for the crystal, with no scattering calculated and the anharmonicity guessed from Poisson's ratio. In our test on 51 measured crystals, with r²SCAN's elastic constants, Slack's was typically off by a factor of 2.6, either way. The ground state's own program gives the stresses. Our own scripts fit the elastic constants to them, and apply the published formulas."}, "values": {"longitudinal_sound_speed_of_a_polycrystal_in_km/s": 5.49, "shear_sound_speed_of_a_polycrystal_in_km/s": 2.67, "Debye_mean_of_the_sound_speeds_in_km/s": 2.97, "highest_sound_speed_in_any_direction_in_km/s": 5.78, "lowest_sound_speed_in_any_direction_in_km/s": 2.14, "acoustic_impedance_of_a_polycrystal_in_MRayl": 23.4, "Debye_temperature_from_the_elastic_constants_in_K": 331, "least_lattice_thermal_conductivity_at_300_K_by_Cahill's_model_in_W/(m_K)": 0.76, "lattice_thermal_conductivity_at_300_K_by_Slack's_formula_in_W/(m_K)": 1.9}, "structure": {"origin_choice": 2, "cell": {"a": 10.24}, "sites": [["Cd", "8a", 0.125, 0.125, 0.125], ["Cr", "16d", 0.5, 0.5, 0.5], ["S", "32e", 0.2656, 0.2656, 0.2656]], "relaxed_in": "optB86b-vdW", "starting_structure": "a measured one from the Crystallography Open Database"}, "notes_on_the_results": {"notes": ["Sound, from the elastic constants by VASP's optB86b-vdW: in a polycrystal 5.49 km/s lengthwise and 2.67 in shear, from a bulk modulus of 87.8 GPa, a shear modulus of 30.4 GPa and a density of 4.26 g/cm³. Its acoustic impedance is 23.4 MRayl.", "The three waves' speeds in km/s are 5.17, 3.09 and 3.09 along a. Over all directions they range from 2.14 to 5.78.", "Debye temperature: 331 K, from a mean speed of 2.97 km/s, which is over the single crystal's directions and weights the slowest waves most.", "Cahill's model gives 0.76 W/(m K) at 300 K for the conductivity that its lattice would have as a glass, which is roughly the least that it could have.", "Slack's formula gives 1.9 W/(m K) at 300 K, for 14 atoms in the primitive cell and a Grüneisen parameter of 2.09, which is only guessed from Poisson's ratio, 0.34. No scattering of phonons was calculated."]}, "run_times": {"this_calculation": ["The learned potential PET-OMat, finite-difference Hessian to precondition DFT's relaxation, 3 runs (14 atoms): 12 s each on 4 vCPUs (AMD EPYC), summing to 36 s.", "VASP, optB86b-vdW relaxation in a fixed cell for the elastic constants, 3 runs (14 atoms, 8×8×8 k-mesh, spin-polarised): from 5.3 min (1 step) to 32 min (3 steps) on 16 vCPUs (AMD EPYC), summing to 63 min.", "Together these used 17 vCPU-hours."]}}